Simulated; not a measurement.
{"formula": "Tl2PbHgO2", "space_group": "P2_1/m", "property": "Bader charges", "method": {"name": "r²SCAN+rVV10, with Bader's analysis of the density", "program": "our DFT code", "known_error": "In our tests on over 100 crystals, our DFT code's and VASP's mean charges of an element differed by 0.01 e in the median, and by about 0.3 e at most, in perchlorates, where our DFT code's match a calculation with all the electrons."}, "notes": ["A Bader charge is not an oxidation state: in a salt it's usually smaller, and in an alloy it also counts how the atoms share the space.", "Our own script averages the atoms' charges, and gives any maximum of the density on a bond between two like atoms of a non-metal or metalloid to those atoms.", "The values leave out spin–orbit coupling."], "caution": "The crystal's structure or ground state is in some doubt; see the notes after the results.", "structure": {"cell": {"a": 7.239, "b": 5.84, "c": 7.11, "beta": 108.42}, "sites": [["Tl", "2e", 0.0709, 0.25, 0.3994], ["Tl", "2e", 0.8222, 0.25, 0.895], ["Pb", "2e", 0.5615, 0.25, 0.371], ["Hg", "2e", 0.312, 0.25, 0.8724], ["O", "4f", 0.3114, 0.5025, 0.3637]], "relaxed_in": "r²SCAN+rVV10", "starting_structure": "a calculated one from the Alexandria database"}, "values": {"mean_charges_e": {"Tl": 0.6, "Pb": 1.24, "Hg": -0.06, "O": -1.18}, "mean_basin_volumes_Å3": {"Tl": 28.5, "Pb": 23.3, "Hg": 34.3, "O": 14.0}}, "ground_state": {"method": "r²SCAN+rVV10", "program": "our DFT code", "energy_above_hull_meV_per_atom": 48, "magnetic_order": "none"}, "notes_on_the_results": {"notes": ["The remaining notes are on the crystal's structure and ground state.", "The crystal's strongest bonds, judged by their lengths, formed chains before its relaxation, and now form a three-dimensional network.", "In r²SCAN+rVV10, a gap as narrow as this crystal's is often half the real one, or less."]}, "run_times": {"this_property": ["Our DFT code, r²SCAN+rVV10 single point with Bader charges (12 atoms, 150 k-points): 14 s on 16 vCPUs (Intel Xeon)."]}}